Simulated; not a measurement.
{"reaction": "[TeO(OH)₅]⁻ + C₄H₆O₆ ⇌ [Te(C₄H₃O₆)(OH)₄]⁻ + 2 H₂O", "what": "Exchange of hydroxide, oxide or water for C₄H₆O₆, to give Te(VI) with 1 × L-tartrate, at a net charge of −1", "ligand": {"name": "L-tartrate", "as_a_neutral_molecule": "C₄H₆O₆", "SMILES_without_its_movable_protons,_and_with_its_donors_numbered": "[O-:2]C(=[O:3])[C@H]([O-:1])[C@@H]([O-:6])C([O-:4])=[O:5]"}, "about": "An equilibrium in water at 25 °C and infinite dilution, of the sort that decides what wet etches, cleans and polishes dissolve and keep in solution. A complex here has one central atom, and is given in its lowest form found, with whatever number of bound waters that has. Ions and ligands are crossed to fill series, so many of these species would really precipitate, polymerise or react further, or form too slowly to be seen, and none of that is considered.", "series": ["Exchange of hydroxide, oxide or water for C₄H₆O₆, to give M(VI) with 1 × L-tartrate, at a net charge of −1", "Exchange of hydroxide, oxide or water for L, with a charge of 0, to give Te(VI) with 1 × L, at a net charge of −1", "Exchange of hydroxide, oxide or water for C₄H₆O₆, to give Te(VI) with n × L-tartrate, at a net charge of −1", "Exchange of hydroxide, oxide or water for C₄H₆O₆, to give Te(VI) with 1 × L-tartrate, at a net charge of q"], "method": {"solvent": "There are two models of the water, both inside a continuum. The fuller one gives each solute 12 explicit outer waters, beyond any that are bound to its centre. The other has no outer waters. The continuum has no hydrogen bonds, and hydrates small or highly charged ions too weakly, so without outer waters a reaction that neutralises charge is often too favourable by many powers of ten.", "structures": "The learned potential OrbMol-v2, with a cheap continuum and corrections from DFT, searched the number of bound waters, the donors, the protons' places, the shape and the conformation. The lowest forms were then relaxed in B3LYP-D4 by PySCF, in C-PCM water with SMD's radii, with def2-SVP on H to F, def2-TZVP on heavier atoms (less the main groups' f functions), and diffuse functions on N, chalcogens and halogens. They were ranked by their free energy in ωB97M-V, the main method, less 8 kJ/mol for each bound water, which is our estimate of its gain from outer waters. The lowest was given outer waters, as were any close second and any likely form with one or two more bound waters, which may last only among outer ones. The lowest of those was then taken, by that method and the potential's vibrations, or by DFT's own where those were in doubt. It's used in every method. The model with no outer waters uses the form from which that cluster was begun, which needn't be its own lowest. Except under its clusters, a species is described below as it is with no outer waters.", "outer_waters": "The learned potential searched about 250 arrangements of the outer waters on that form, and B3LYP-D4 relaxed the whole of the likeliest cluster in which the solute keeps its protons and ligands. Its vibrations are from one-sided differences of DFT's forces, less the potential's estimate of their anharmonic error. A solute X has the chemical potential of X(H₂O)₁₂, less that of (H₂O)₁₂ at a twelfth of the liquid's concentration. One minimum so stands for the liquid's many arrangements. Bound waters may come off as it relaxes, which leaves more than 12 outer ones, and those further ones are subtracted at water's own chemical potential. The solute's conformation isn't searched again among the waters, so it may keep an inner hydrogen bond that they would really open. A free ligand, or an ion with only water's ligands, usually has the mean of two or three independent searches. Any CCSD(T) value with outer waters is ωB97M-V's, plus what CCSD(T) changes in the reaction without them, in which each proton is for this counted as H₃O⁺ less H₂O. There is none if a species has another form among the waters.", "free_energies": "All methods share the terms for nuclear motion: a rigid rotor with B3LYP-D4's unscaled harmonic vibrations, from differences of its forces, with Grimme's free-rotor entropy for modes under about 100 cm⁻¹. Small imaginary wavenumbers, which waters' nearly free turns often give, count as real. The terms include the spin's multiplicity and the symmetry number, which for a complex and its clusters is that of its donors on the nearest ideal polyhedron, halved if it's chiral and its ligand isn't. A linear complex has the whole molecule's, if that is larger. Other forms, conformers and orbital degeneracy aren't counted. Solutes are at 1 mol/L, and water is the pure liquid.", "energies": "Final energies are single points by PySCF, in the def2-TZVPD basis with density fitting, in SMD's continuum of water at 25 °C, with SMD18's radii for Br and I and at least 2 Å for each metal. Elements past Kr have def2's scalar-relativistic core potentials, and there is no other relativity, no spin–orbit coupling and no counterpoise correction. The second continuum is C-PCM, with 1.2 times the van der Waals radii (1.32 Å for H, and at least 2.4 Å for metals) and no surface tensions. The values in a vacuum are on the same structures. There most ions with two or more negative charges don't bind their last electrons, which only the basis holds in. CCSD(T) is a composite estimate of its basis limit in a vacuum, with ωB97M-V's solvation energy added: Hartree–Fock in quadruple zeta, MP2's correlation extrapolated from triple and quadruple zeta (both by PySCF), and Psi4's DLPNO-CCSD(T) less its local MP2 in triple zeta, with its normal cut-offs, but for a tight one on pairs and looser ones on triples. The bases are jun-cc-pV(n+d)Z for H, B to F and Al to Cl, cc-pwCVnZ for the d block, and aug-cc-pwCVnZ less its highest diffuse shell for the heavier p block, with core potentials from Cu on. The d block's outer cores and the heavier p block's d shells are correlated, and other cores are frozen. On 14 small reactions of ours, the local approximation was 0.014 eV (0.6% of their mean size) from canonical CCSD(T) on average, and at most 0.04 eV (3%), and bound every complex a little too weakly.", "water": "With outer waters, a water molecule's chemical potential is the step from (H₂O)₁₂ to (H₂O)₁₃, by the means of about 16 searches of each. Without them, it's that of one molecule in the continuum, at 55.34 mol/L.", "properties": "Charges, spins and Wiberg's bond orders are of ωB97M-V's orbitals in SMD, in intrinsic atomic orbitals that are built on the free atoms' Hartree–Fock orbitals. The frontier levels are that calculation's too, where the lowest empty one is often a diffuse state, and the dipole is about the centre of mass.", "tests": "Of 464 species that were searched again with twice the starts, 13 came out over 14 kJ/mol lower with outer waters, which is 2.5 powers of ten in a constant, and 13 as much higher. The largest fall was 25 kJ/mol. Of 925 searches of outer waters on ions that had several, 1 ended over 25 kJ/mol above their middle one, or the lower of two. Such a stray is left out, but wouldn't be noticed in a complex with a ligand, which nearly always has only one. In 189 reactions with no outer waters, ωB97M-V/def2-QZVPPD was 2.9 kJ/mol from the main method on average (4.2% of their free energies' mean size). In 189 reactions with no outer waters, ωB97M-V by Psi4 was 0.9 kJ/mol from the main method on average (1.3% of their free energies' mean size).", "runs": "The runs below include those on rival forms, whose warnings needn't apply to the forms that are used."}, "results": [{"model": "with 12 outer waters", "equation": "[TeO(OH)₅]⁻ + C₄H₆O₆ ⇌ [Te(C₄H₃O₆)(OH)₄]⁻ + 2 H₂O", "known_error": "We found too few measured constants of this sort to check it. As a rough guide, this is the check of our binding constants. Against 553 binding constants that were measured, or follow from measured constants, ωB97M-V's values with 12 outer waters were 2.5 powers of ten off on average (50% of their mean size), with a mean error of +1.8.", "scatter": "Independent searches of one solute's outer waters scatter by about 6 kJ/mol, which here is a standard deviation of about 1.3 in the value.", "log₁₀ K of exchange": {"ωB97M-V": 4.8, "PBE0-D3(BJ)": 7.3, "r²SCAN-D4": 5.2, "CCSD(T)": 5.4}, "agreement": "The 4 methods agree in sign, and span 2.5, or 52% of ωB97M-V's value. They share the structures and the model of the water, whose errors aren't in that spread."}, {"model": "with no outer waters", "equation": "[TeO(OH)₅]⁻ + C₄H₆O₆ ⇌ [Te(C₄H₃O₆)(OH)₄]⁻ + 2 H₂O", "known_error": "We found too few measured constants of this sort to check it. As a rough guide, this is the check of our binding constants. Against 553 binding constants that were measured, or follow from measured constants, ωB97M-V's values with no outer waters were 9.3 powers of ten off on average (185% of their mean size), with a mean error of +9.3.", "log₁₀ K of exchange": {"ωB97M-V": 8.7, "PBE0-D3(BJ)": 10.4, "r²SCAN-D4": 10.3, "LC-ωPBE-D3(BJ)": 9.8, "CCSD(T)": 9.3}, "agreement": "The 5 methods agree in sign, and span 1.7, or 20% of ωB97M-V's value. They share the structures and the model of the water, whose errors aren't in that spread.", "in_another_continuum": {"ωB97M-V in C-PCM": 9.5}}], "free_energy's_parts_kJ_per_mol": {"ωB97M-V energy in a vacuum": -99.1, "ωB97M-V SMD solvation": 56.7, "B3LYP-D4 nuclear motion, with spin and symmetry": -7.6, "total with no outer waters": -49.9, "ωB97M-V change to the model with outer waters": 22.6, "total with 12 outer waters": -27.3}, "species": [{"species": "[TeO(OH)₅]⁻", "spin": "singlet", "coordination_number": 6, "shape": "octahedral", "opposite_each_other": ["O and OH", "OH and OH", "OH and OH"], "bonds_to_the_centre": [{"donor": "O", "B3LYP-D4_lengths_Å": [1.851], "ωB97M-V_bond_orders": [0.93]}, {"donor": "OH", "B3LYP-D4_lengths_Å": [1.999, 1.999, 2.008, 2.012, 2.021], "ωB97M-V_bond_orders": [0.56, 0.56, 0.55, 0.54, 0.54]}], "ωB97M-V_charges_e": {"Te": 2.78, "OH, on average": -0.52, "O": -1.17}, "most_positive_proton": {"on": "O", "ωB97M-V_charge_e": 0.404, "B3LYP-D4_bond_length_Å": 0.974}, "ωB97M-V_levels_eV": {"highest filled": -10.301, "lowest empty": -0.011}, "ωB97M-V_dipole_D": 10.99, "ωB97M-V_SMD_solvation_energy_kJ_per_mol": -340.0, "CCSD_T1_diagnostic": 0.016, "B3LYP-D4_zero_point_energy_kJ_per_mol": 181.6, "symmetry_number": 4, "searched": {"relaxations by the learned potential": 264, "constitutions ranked by DFT": 10, "forms that DFT began to relax": 6}, "its_clusters_with_outer_waters": [{"hydrogen_bonds_given_to_the_outer_waters": 5, "hydrogen_bonds_taken_from_them": 8, "ωB97M-V_charge_on_them_e": -0.22, "B3LYP-D4_bonds_to_the_centre_Å": {"O": [1.887], "OH": [1.968, 1.979, 1.999, 2.007, 2.013]}, "ωB97M-V_chemical_potential_less_that_with_no_outer_waters_kJ_per_mol": -8.5}, {"hydrogen_bonds_given_to_the_outer_waters": 5, "hydrogen_bonds_taken_from_them": 8, "ωB97M-V_charge_on_them_e": -0.25, "B3LYP-D4_bonds_to_the_centre_Å": {"O": [1.888], "OH": [1.976, 1.988, 1.989, 1.99, 2.001]}, "ωB97M-V_chemical_potential_less_that_with_no_outer_waters_kJ_per_mol": -16.5}, {"hydrogen_bonds_given_to_the_outer_waters": 4, "hydrogen_bonds_taken_from_them": 7, "ωB97M-V_charge_on_them_e": -0.25, "B3LYP-D4_bonds_to_the_centre_Å": {"O": [1.877], "OH": [1.972, 1.984, 1.988, 2.008, 2.011]}, "ωB97M-V_chemical_potential_less_that_with_no_outer_waters_kJ_per_mol": -9.2}]}, {"species": "C₄H₆O₆", "spin": "singlet", "the_ligands'_movable_protons_are_on": {"carboxyl O": 2, "alcohol O": 2}, "most_positive_proton": {"on": "O", "ωB97M-V_charge_e": 0.438, "B3LYP-D4_bond_length_Å": 0.977}, "ωB97M-V_most_negative_donor's_charge_e": -0.63, "ωB97M-V_levels_eV": {"highest filled": -10.452, "lowest empty": 0.773}, "ωB97M-V_dipole_D": 5.71, "ωB97M-V_SMD_solvation_energy_kJ_per_mol": -78.4, "CCSD_T1_diagnostic": 0.0147, "B3LYP-D4_zero_point_energy_kJ_per_mol": 299.2, "symmetry_number": 1, "searched": {"relaxations by the learned potential": 220, "constitutions ranked by DFT": 1, "forms that DFT began to relax": 5}, "its_clusters_with_outer_waters": [{"hydrogen_bonds_given_to_the_outer_waters": 3, "hydrogen_bonds_taken_from_them": 6, "ωB97M-V_charge_on_them_e": 0.05, "ωB97M-V_chemical_potential_less_that_with_no_outer_waters_kJ_per_mol": 4.9}, {"hydrogen_bonds_given_to_the_outer_waters": 4, "hydrogen_bonds_taken_from_them": 5, "ωB97M-V_charge_on_them_e": 0.13, "ωB97M-V_chemical_potential_less_that_with_no_outer_waters_kJ_per_mol": 5.6}, {"hydrogen_bonds_given_to_the_outer_waters": 3, "hydrogen_bonds_taken_from_them": 4, "ωB97M-V_charge_on_them_e": 0.14, "ωB97M-V_chemical_potential_less_that_with_no_outer_waters_kJ_per_mol": -3.9}]}, {"species": "[Te(C₄H₃O₆)(OH)₄]⁻", "spin": "singlet", "coordination_number": 6, "shape": "octahedral", "opposite_each_other": ["OH and OH", "OH and alcohol O of C₄H₃O₆", "OH and alcohol O of C₄H₃O₆"], "bonds_to_the_centre": [{"donor": "alcohol O of C₄H₃O₆", "B3LYP-D4_lengths_Å": [2.009, 2.014], "ωB97M-V_bond_orders": [0.55, 0.54]}, {"donor": "OH", "B3LYP-D4_lengths_Å": [1.94, 1.95, 1.955, 2.004], "ωB97M-V_bond_orders": [0.67, 0.65, 0.64, 0.55]}], "ωB97M-V_charges_e": {"Te": 2.77, "C₄H₃O₆": -1.94, "OH, on average": -0.46}, "the_ligands'_movable_protons_are_on": {"carboxyl O": 1}, "most_positive_proton": {"on": "O", "ωB97M-V_charge_e": 0.425, "B3LYP-D4_bond_length_Å": 0.976}, "ωB97M-V_levels_eV": {"highest filled": -9.678, "lowest empty": -0.546}, "ωB97M-V_dipole_D": 16.71, "ωB97M-V_SMD_solvation_energy_kJ_per_mol": -300.0, "CCSD_T1_diagnostic": 0.0163, "B3LYP-D4_zero_point_energy_kJ_per_mol": 355.0, "symmetry_number": 2, "searched": {"relaxations by the learned potential": 792, "constitutions ranked by DFT": 78, "forms that DFT began to relax": 14}, "other_forms": [{"form": "[Te(C₄H₃O₆)(OH)₄]⁻", "spin": "singlet", "shape": "octahedral", "donors": {"alcohol O of C₄H₃O₆": 1, "carboxyl O of C₄H₃O₆": 1, "OH": 4}, "the_ligands'_movable_protons_are_on": {"alcohol O": 1}, "free_energy_above_it_with_no_outer_waters_kJ_per_mol": {"ωB97M-V": -0.6, "PBE0-D3(BJ)": 2.7, "r²SCAN-D4": 3.1, "LC-ωPBE-D3(BJ)": -0.5}}, {"form": "[TeO(C₄H₄O₆)(OH)₃]⁻", "spin": "singlet", "shape": "octahedral", "donors": {"alcohol O of C₄H₄O₆": 2, "OH": 3, "O": 1}, "the_ligands'_movable_protons_are_on": {"carboxyl O": 2}, "free_energy_above_it_with_no_outer_waters_kJ_per_mol": {"ωB97M-V": 7.6, "PBE0-D3(BJ)": 6.6, "r²SCAN-D4": 6.3, "LC-ωPBE-D3(BJ)": 7.0}}], "B3LYP-D4_harmonic_wavenumbers_cm⁻¹": "55 72 94 126 128 175 180 198 209 217 225 240 246 277 286 296 305 321 328 340 380 521 534 537 559 593 600 621 661 672 735 779 825 848 855 915 930 981 992 1040 1046 1053 1115 1245 1257 1310 1316 1340 1342 1381 1417 1613 1752 2768 3103 3112 3126 3714 3723 3726", "B3LYP-D4_atoms_Å": "Te 0.000 0.000 0.000; O 2.409 2.859 -0.050; C 3.288 1.912 -0.313; O 4.482 2.157 -0.330; C 2.798 0.481 -0.585; O 1.544 0.441 -1.215; C 2.762 -0.354 0.754; O 1.482 -0.253 1.332; C 3.194 -1.819 0.478; O 4.426 -2.017 0.411; O 2.292 -2.695 0.329; H 3.543 0.026 -1.252; H 3.485 0.085 1.457; O -0.067 1.974 0.342; O -0.045 -1.888 -0.444; O -1.241 0.241 -1.485; O -1.334 -0.162 1.420; H 1.463 2.543 0.043; H -0.399 2.167 1.238; H 0.841 -2.277 -0.116; H -1.546 1.167 -1.509; H -1.529 -1.106 1.575", "forms_compared_with_outer_waters": {"about": "Each is from its own search, and as DFT left it. Their free energies are by ωB97M-V and the learned potential's vibrations, and are unsure by about 10 kJ/mol. ", "forms": [{"form": "[Te(C₄H₃O₆)(OH)₄]⁻", "spin": "singlet", "shape": "octahedral", "donors": {"alcohol O of C₄H₃O₆": 2, "OH": 4}, "the_ligands'_movable_protons_are_on": {"carboxyl O": 1}, "free_energy_kJ_per_mol": 0}, {"form": "[Te(C₄H₃O₆)(OH)₄]⁻", "spin": "singlet", "shape": "octahedral", "donors": {"alcohol O of C₄H₃O₆": 1, "carboxyl O of C₄H₃O₆": 1, "OH": 4}, "the_ligands'_movable_protons_are_on": {"alcohol O": 1}, "free_energy_kJ_per_mol": 3}]}, "its_clusters_with_outer_waters": [{"hydrogen_bonds_given_to_the_outer_waters": 3, "hydrogen_bonds_taken_from_them": 10, "ωB97M-V_charge_on_them_e": -0.23, "B3LYP-D4_bonds_to_the_centre_Å": {"alcohol O of C₄H₃O₆": [2.02, 2.023], "OH": [1.931, 1.943, 1.957, 1.988]}, "ωB97M-V_chemical_potential_less_that_with_no_outer_waters_kJ_per_mol": -4.7}], "the_first_cluster's_B3LYP-D4_atoms_Å": "Te 0.000 0.000 0.000; O 1.907 3.068 -0.831; C 2.942 2.356 -0.466; O 4.045 2.877 -0.337; C 2.773 0.854 -0.191; O 1.754 0.277 -0.962; C 2.504 0.604 1.339; O 1.117 0.627 1.566; C 3.173 -0.709 1.821; O 4.414 -0.700 1.931; O 2.422 -1.703 2.075; H 3.729 0.382 -0.456; H 2.957 1.427 1.912; O -0.389 1.875 -0.532; O 0.416 -1.874 0.384; O -0.794 -0.688 -1.634; O -1.606 0.016 1.071; H 1.020 2.584 -0.785; H -0.967 2.398 0.113; H 1.141 -1.887 1.081; H -1.084 0.054 -2.244; H -1.693 -0.791 1.697; O 0.395 -1.661 4.083; H 1.099 -1.705 3.403; H 0.313 -0.696 4.265; O -1.444 1.454 -3.103; H -1.203 1.969 -2.307; H -2.398 1.590 -3.215; O 0.263 1.134 4.180; H -0.665 1.402 3.999; H 0.636 1.052 3.277; O -1.966 -1.903 2.766; H -1.105 -1.915 3.264; H -1.958 -2.692 2.171; O -3.881 -0.328 4.049; H -3.298 -0.980 3.598; H -4.749 -0.436 3.632; O -1.838 3.472 0.991; H -2.168 3.023 1.801; H -2.635 3.734 0.504; O -1.668 -3.716 0.723; H -0.850 -3.194 0.576; H -2.286 -3.322 0.065; O -3.086 -2.274 -1.213; H -2.319 -1.678 -1.359; H -3.762 -1.708 -0.810; O -2.253 1.736 3.112; H -1.942 1.170 2.370; H -2.959 1.182 3.517; O 3.552 -4.115 2.739; H 2.789 -4.689 2.902; H 3.158 -3.240 2.504; O 4.307 5.655 -0.713; H 3.440 5.978 -1.001; H 4.180 4.689 -0.595; O 6.018 1.439 1.172; H 5.418 1.969 0.613; H 5.452 0.686 1.460"}], "run_times": ["a search by a learned potential (OrbMol-v2, with a cheap continuum), with single points by B3LYP-D4 in C-PCM water in PySCF, 2 runs (3 to 15 atoms): 18 to 102 s each on 8 vCPUs (AMD EPYC).", "relaxation of the likeliest forms by B3LYP-D4 in C-PCM water, in PySCF, 3 runs (12 to 22 atoms): 200 to 530 s each on 8 vCPUs (AMD EPYC, Intel Xeon).", "a search by a learned potential (OrbMol-v2, with a cheap continuum), with single points and forces by B3LYP-D4 in C-PCM water in PySCF (15 atoms): 111 s on 8 vCPUs (AMD EPYC).", "relaxation of the likeliest forms by B3LYP-D4 in C-PCM water, in PySCF (3 atoms): 17 s on 4 vCPUs (AMD EPYC).", "vibrations by B3LYP-D4 in C-PCM water, in PySCF, 2 runs (3 to 12 atoms): 5 to 364 s each on 4 vCPUs (AMD EPYC, Intel Xeon).", "def2-TZVPD single points in PySCF, in four functionals in SMD water, and in ωB97M-V also in C-PCM and a vacuum, 8 runs (3 to 19 atoms): 11 to 864 s each on 4 vCPUs (AMD EPYC).", "a search of outer waters by a learned potential (OrbMol-v2, with a cheap continuum), 8 runs (48 to 58 atoms): 627 to 1,516 s each on 32 vCPUs (AMD EPYC, Intel Xeon).", "relaxation with outer waters by B3LYP-D4 in C-PCM water, in PySCF, 6 runs (48 to 52 atoms): 500 to 1,335 s each on 16 vCPUs (AMD EPYC, Intel Xeon).", "vibrations with outer waters by B3LYP-D4 in C-PCM water, in PySCF, 15 runs (48 to 58 atoms): 1,199 to 9,686 s each on 32 vCPUs (AMD EPYC, Intel Xeon).", "def2-TZVPD single points in PySCF, in three functionals in SMD water, 6 runs (48 to 52 atoms): 782 to 1,033 s each on 16 vCPUs (AMD EPYC, Intel Xeon).", "a search by a learned potential (OrbMol-v2, with a cheap continuum), with single points by B3LYP-D4 in C-PCM water in PySCF, 2 runs (16 to 25 atoms): 230 to 710 s each on 16 vCPUs (AMD EPYC).", "vibrations by B3LYP-D4 in C-PCM water, in PySCF, 4 runs (16 to 22 atoms): 182 to 968 s each on 16 vCPUs (AMD EPYC, Intel Xeon).", "relaxation of the likeliest forms by B3LYP-D4 in C-PCM water, in PySCF (25 atoms): 805 s on 16 vCPUs (AMD EPYC).", "a search by a learned potential (OrbMol-v2, with a cheap continuum), with single points and forces by B3LYP-D4 in C-PCM water in PySCF, 2 runs (25 atoms): 547 to 694 s each on 16 vCPUs (AMD EPYC, Intel Xeon).", "def2-TZVPD single points in PySCF, in four functionals in SMD water, and in ωB97M-V also in C-PCM and a vacuum, 7 runs (22 atoms): 593 to 986 s each on 8 vCPUs (AMD EPYC, Intel Xeon).", "relaxation with outer waters by B3LYP-D4 in C-PCM water, in PySCF, 2 runs (58 atoms): 690 to 1,366 s each on 32 vCPUs (AMD EPYC).", "def2-TZVPD single points in PySCF, in three functionals in SMD water, 2 runs (58 atoms): 1,463 to 1,514 s each on 32 vCPUs (AMD EPYC)."]}